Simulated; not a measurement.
{"formula": "HfZrO4", "space_group": "Cmmm", "property": "orbital make-up of the electronic states", "method": {"name": "r²SCAN, with Löwdin's projections of the states", "program": "our DFT code", "known_error": "In our tests on 61 crystals, our DFT code and VASP agreed within 0.05 eV on a centre and 1 point on a share nine times in ten, but another choice of orbitals often changes a share by 10 to 60% of itself, and typically moves a centre by 0.1 eV, or by 0.3 for an early metal's d and 0.7 for a metal's p."}, "notes": ["Our DFT code projects the states on free atoms' orbitals, made orthogonal by Löwdin's method, and our own script averages over energy, so counts and shares are approximate.", "A shell's centre is the mean energy of the middle 80% of its filled states, over all its element's atoms, and its marks are the means around their 10% and 90% points. Its count includes its share of the bonds, so a formally empty shell has one too.", "What a shell has below the lowest energy that is counted, as in the 2s bands of N, O and F, is left out, so its count can be short.", "Energies are from the valence-band top, and states are counted down to −12 eV. A shell may have gaps between its marks, so its centre is a mean and needn't be a level. Weight in a distant band can pull a mark far out, and the centre too.", "The shares of the highest filled and the lowest empty state are means over any states that are degenerate with them. Those within 0.3 eV can differ, since a flatter band nearby can outweigh that state.", "The rest of the states lies in shells that aren't named, such as most elements' outer s, or in no orbital, as between the atoms. Most metals' empty p shells aren't projected on, so their neighbours' counts and shares take in part of that weight.", "These states are calculated without spin–orbit coupling, which would split Hf 5d.", "The remaining notes are on the crystal's structure and ground state.", "The gap in r²SCAN is typically 20 to 30% too narrow, by our tests."], "caution": "The crystal's structure or ground state is in some doubt; see the notes after the results.", "values": {"filled_shells": {"Hf 5d": {"electrons_per_atom": 1.6, "centre_eV": -3.29, "lower_mark_eV": -4.4, "upper_mark_eV": -1.5}, "Zr 4d": {"electrons_per_atom": 1.7, "centre_eV": -3.29, "lower_mark_eV": -4.4, "upper_mark_eV": -1.5}, "O 2p": {"electrons_per_atom": 4.9, "centre_eV": -2.28, "lower_mark_eV": -4.1, "upper_mark_eV": -0.8}}, "shares_within_0.3_eV_of_the_valence_band_top_percent": {"O 2p": 99, "the rest": 1}, "shares_within_0.3_eV_of_the_conduction_band_bottom_percent": {"Zr 4d": 76, "Hf 5d": 10, "O 2p": 8, "the rest": 5}, "shares_of_the_highest_filled_state_percent": {"O 2p": 99}, "shares_of_the_lowest_empty_state_percent": {"Zr 4d": 80, "O 2p": 9, "Hf 5d": 3, "the rest": 8}}, "structure": {"cell": {"a": 6.856, "b": 6.871, "c": 3.239}, "sites": [["Hf", "2a", 0, 0, 0], ["Zr", "2c", 0.5, 0, 0.5], ["O", "4g", 0.3043, 0, 0], ["O", "4j", 0, 0.1935, 0.5]], "relaxed_in": "r²SCAN", "starting_structure": "a calculated one from the Materials Project"}, "ground_state": {"method": "r²SCAN", "program": "our DFT code", "energy_above_hull_meV_per_atom": 52, "magnetic_order": "none"}, "notes_on_the_results": {"notes": ["The remaining notes are on the crystal's structure and ground state.", "Another structure of this formula, one from the Materials Project in space group I4_1md, lies 15 meV per atom below the crystal."]}, "run_times": {"this_property": ["Our DFT code, r²SCAN single point with density of states (6 atoms, 200 k-points, 2,448-point k-mesh for the density of states): 24 s on 4 vCPUs (AMD EPYC)."]}}